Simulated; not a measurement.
{"property": "capture of carriers at a defect's level", "host": "monoclinic HfO₂", "formula": "HfO2", "space_group": "P2_1/c", "defect": "Ca on a site of Hf next to In on a site of Hf", "symbol": "Ca_Hf–In_Hf", "level": "(-2/-3)", "method": "Every value is calculated by DFT, and not measured, in our plane-wave PAW DFT code. Each is under its method's name: the screened hybrid HSE06; DD-r²SCAN, which is r²SCAN with a share of 1/ε∞ = 0.22 of unscreened exact exchange; the middle-range hybrid HISS; or plain r²SCAN, whose gap is too narrow. The cell has 144 sites, on r²SCAN's lattice, with one mean-value k-point and smooth cutoffs centred on 510 eV (HSE06 and HISS) and 540 eV (DD-r²SCAN and r²SCAN). Each charge's start came from a search of many sites, shapes and spins in r²SCAN and HSE06, on an earlier build. HSE06 relaxed those starts. To find two states that a downhill path joins, one charge's structure is then given the other charge and relaxed. Each method relaxed both states at those spins, and followed each along the line through the minima, with closed shells kept unpolarised. Lower electronic states were searched for at both minima's structures, and not at the other points. The points take a looser SCF tolerance than the default, which moved a test's energy by under 0.2 meV. Where the carrier leaves its orbital on the defect, the difference of the two curves is extended as a straight line. Levels have Kumagai and Oba's correction (Phys. Rev. B 89, 195205), and count from that method's own band edges. The ions beyond the cell are added, as a second vibration that a point charge displaces, to the relaxation energies, Huang–Rhys factors, light, barriers and cross-sections. Cross-sections follow Alkauskas, Yan and Van de Walle (Phys. Rev. B 90, 075202), on each method's anharmonic curves. All take HSE06's electron–phonon coupling with the bands within 26 meV of the edge, uncorrected for the cell's charge, and a point charge's Sommerfeld factor at HSE06's harmonic mean mass. That analysis is by our own code. There is no spin–orbit coupling, dispersion term, vibrational entropy or narrowing of the gap by vibrations.", "lab_check": {"result": "This kind missed most of the marks that were set before it was compared with measurements. Only its levels passed. The figures are HSE06's, mostly for Si, Ge and GaN, and no gate oxide or silicon nitride was checked.", "levels": "Passed in HSE06 and DD-r²SCAN, and missed in the other two. 55 of 57 were found, and missed by 0.13 eV on average (10% of the gap), and by up to 0.67. DD-r²SCAN's missed by 0.13, HISS's by 0.18 and r²SCAN's by 0.28. Differences within a host missed by 0.14 eV, which is 90% of their mean size, though those over 0.2 eV had the right sign in 93% of pairs. The only three in oxides (Ga₂O₃ and ZnO) were all about 0.4 eV too shallow (34 to 71% of their depth). HSE06's gaps of GaN and AlN are 8% too narrow, and the other hybrids' 5 to 16% too wide. Oxides' gaps may be further off.", "relaxation_energies": "Missed. 20 were too large by 0.17 eV on average (53% of the measured mean), as an offset and not a factor, and the other hybrids' were larger still. In GaN about 0.07 eV of that comes from how the measured ones are defined. Changes within a host were good to 28%, and those over 0.1 eV had the right sign in 96% of pairs. Ten phonon energies were 37% too low, largely as they leave out the ions beyond the cell.", "light": "Missed. All 16 energies were too low, by 0.45 eV on average (17%; DD-r²SCAN's missed by 12% and HISS's by 11%) and by up to 1.3 in ZnO, though changes over 0.2 eV within a host all had the right sign. Ten widths in GaN were within 11% on average, but their order was unreliable.", "cross_sections": "Missed badly. 30 of 44 got a value. The 16 that release under three times their relaxation energy were off by a median factor of 10, and by up to 10⁵. The other 14 were off by a median factor of about 6,000, and by up to 10¹⁰ or more, nearly all too low, as were all 7 at attractive centres.", "barriers": "Missed. The cross-sections' own had a value for only 11, which missed by 0.02 eV on average, or as much as their size. Of the 16 classical barriers on the curves, 8 were under 0.1 eV, and the rest were 0.12 to 2.3 eV. So a high barrier or a small cross-section here doesn't show that the real capture is slow."}, "known_error": "A random sample, of 69 levels of 25 defects, was repeated in HSE06 in a cell about twice as large, at one k-point. In gaps over 2 eV the levels moved by 0.3% of the gap on average, the relaxation energies by 1.5% of their mean and the barriers by 5% of theirs. In narrower gaps those were 1.3%, 7% and 27%, the last mostly in a few cases. Cross-sections typically moved under twofold, but at worst by over 10⁵ (in Ge). By the later, fuller set of those repeats, about one in nine distances between the minima, and one in seven Huang–Rhys factors, moved by 10% or more. Searching 26 crossings in all coordinates changed their barriers by about 20% of their mean, and lowered 5 by over 0.1 eV. In a small cell, VASP's HSE06 repeated 172 sums of the two relaxation energies to 0.3% of their mean in the wider gaps, and to 0.5% in the narrower. In one more it ended in another electronic state, and was 55% higher. A barrier that rests on an extended curve is rough. Searching 61 defects again, with three times the random moves, found a lower state at 7 of their 183 stable charges (4%).", "definitions": "Q is the mass-weighted distance along the straight line from the higher charge's minimum (x = 0) to the lower's (x = 1). A charge's relaxation energy is its energy at the other's structure above its own minimum. Its phonon energy is from the cell's curvature along Q about that minimum, and its Huang–Rhys factor counts the phonons in its relaxation. A barrier on the curves is the least classical energy at which the two states meet, with the carrier at its band's edge. Tunnelling or a crossing off the line can make a real activation energy far lower, and a repulsive centre's field adds to it. Marcus's is (released − λ)²/4λ, for the mean relaxation energy λ, where the two are within twofold. A capture is inverted if it releases more than the final charge's relaxation energy. Light's energies are vertical ones, between the level and that band's edge. They're given where they lie in the gap and both charges keep the carrier on the defect, and don't show that it glows. A width is at half height, for a Gaussian. It takes one vibration along the line for all those in the cell, and so is narrower than they would give wherever soft and stiff ones both take part. A cross-section is for direct capture by many phonons alone, into one final structure, and is the coefficient over √(3kT/m), with the density-of-states mass. It leaves out capture through excited or hydrogen-like states, other vibrations, Auger capture and light, so a real one can be far larger. The carrier is taken to be in its band, though many oxides trap holes by themselves. A host's atom between the sites, with an empty site beside it, has sometimes just swung aside by about 1 Å, with its bonds whole. A small v is a vacancy.", "notes_with_values_in_HSE06_unless_they_name_another_method": ["In this host HSE06 traps a hole with no defect, about 0.11 eV from its band's edge. So a defect binds one only by as much as its level is deeper than that.", "Some of these results are doubtful; see the notes after them."], "band_gap_eV": {"HSE06": 5.72, "DD-r²SCAN": 6.58, "HISS": 6.58, "r²SCAN": 4.59}, "level_above_valence_band_eV": {"HSE06": 1.04, "DD-r²SCAN": 1.54, "HISS": 1.61, "r²SCAN": 0.44}, "distance_between_the_minima_u½Å": {"HSE06": 3.61, "DD-r²SCAN": 3.76, "HISS": 3.87, "r²SCAN": 0.98}, "longest_move_of_an_atom_Å": {"HSE06": 0.18, "DD-r²SCAN": 0.19, "HISS": 0.2, "r²SCAN": 0.05}, "part_of_each_relaxation_energy_from_ions_beyond_the_cell_eV": 0.28, "states": [{"charge": -2, "net_spin_μB": 1, "structure_in_HSE06": "One Ca lies on a 7-fold site of Hf, with 7 O at 2.20 to 2.40 Å. One In lies on a 7-fold site of Hf, with 7 O at 2.10 to 2.46 Å. Those two atoms are 3.95 Å apart.", "relaxation_is_a_rough_one_from_an_extended_curve_in": "HSE06, DD-r²SCAN, HISS and r²SCAN", "relaxation_energy_eV": {"HSE06": 1.11, "DD-r²SCAN": 1.15, "HISS": 1.41, "r²SCAN": 0.34}, "phonon_energy_meV": {"HSE06": 24, "DD-r²SCAN": 25, "HISS": 26, "r²SCAN": 22}, "Huang_Rhys_factor": {"HSE06": 38.0, "DD-r²SCAN": 38.0, "HISS": 47.0, "r²SCAN": 5.9}}, {"charge": -3, "net_spin_μB": 0, "structure_in_HSE06": "One Ca lies on a 7-fold site of Hf, with 7 O at 2.19 to 2.40 Å. One In lies on a 7-fold site of Hf, with 7 O at 2.09 to 2.46 Å. Those two atoms are 3.95 Å apart.", "relaxation_energy_eV": {"HSE06": 1.38, "DD-r²SCAN": 1.46, "HISS": 1.54, "r²SCAN": 0.39}, "phonon_energy_meV": {"HSE06": 27, "DD-r²SCAN": 28, "HISS": 28, "r²SCAN": 30}, "Huang_Rhys_factor": {"HSE06": 43.0, "DD-r²SCAN": 46.0, "HISS": 49.0, "r²SCAN": 6.9}}], "electron_capture": {"reaction": "Ca_Hf–In_Hf(-2) + e⁻ → Ca_Hf–In_Hf(-3)", "centre": "repulsive", "energy_released_eV": {"HSE06": 4.68, "DD-r²SCAN": 5.04, "HISS": 4.97, "r²SCAN": 4.14}, "barrier_rests_on_an_extended_curve_in": "r²SCAN", "barrier_on_the_curves_eV": {"r²SCAN": "over 2.5"}, "Marcus's_barrier_eV": {"HSE06": 2.37, "DD-r²SCAN": "over 2.5", "HISS": 2.06, "r²SCAN": "over 2.5"}, "emitted_light_eV": {"HSE06": 3.3, "DD-r²SCAN": 3.58, "HISS": 3.42, "r²SCAN": 3.76}, "its_width_at_0_K_eV": {"HSE06": 0.55, "DD-r²SCAN": 0.55, "HISS": 0.55, "r²SCAN": 0.39}, "doubts_on_the_cross_section": "In HSE06 the capture releases over three times its relaxation energy, where one vibration gives far too little, and other routes usually take over. The coupling along the line is very weak, as it is where symmetry forbids it, so other vibrations, or a band just past the edge, may carry the capture.", "direct_multiphonon_cross_section_at_300_K_cm²": {"HSE06": "under 1e-24", "DD-r²SCAN": "under 1e-24", "HISS": "under 1e-24", "r²SCAN": "under 1e-24"}, "in_HSE06": {"coupling_eV_per_u½Å": 0.0019, "coupling_taken_at": "Ca_Hf–In_Hf(-2)", "Sommerfeld_factor_at_300_K": 0.00016}}, "hole_capture": {"reaction": "Ca_Hf–In_Hf(-3) + h⁺ → Ca_Hf–In_Hf(-2)", "centre": "attractive", "energy_released_eV": {"HSE06": 1.04, "DD-r²SCAN": 1.54, "HISS": 1.61, "r²SCAN": 0.44}, "barrier_rests_on_an_extended_curve_in": "HSE06, DD-r²SCAN, HISS and r²SCAN", "barrier_on_the_curves_eV": {"HSE06": 0.0, "DD-r²SCAN": 0.04, "HISS": 0.01, "r²SCAN": 0.01}, "Marcus's_barrier_eV": {"HSE06": 0.01, "DD-r²SCAN": 0.01, "HISS": 0.0, "r²SCAN": 0.0}, "absorbed_light_that_frees_the_carrier_eV": {"HSE06": 2.42, "DD-r²SCAN": 3.0, "HISS": 3.15, "r²SCAN": 0.83}, "doubts_on_the_cross_section": "A value over 1.4e-14 cm² passes what s-wave scattering allows at 300 K, so it only shows that the capture is very fast.", "direct_multiphonon_cross_section_at_300_K_cm²": {"HSE06": 9.7e-12, "DD-r²SCAN": 4.1e-12, "HISS": 9e-12, "r²SCAN": 1.1e-12}, "its_range_among_the_hybrids_in_decades": 0.4, "in_HSE06": {"coupling_eV_per_u½Å": 0.068, "coupling_taken_at": "Ca_Hf–In_Hf(-2)", "Sommerfeld_factor_at_300_K": 45.0, "coefficient_at_300_K_cm³_per_s": 6.4e-05, "cross_section_cm²": {"150 K": 2.3e-11, "450 K": 5.6e-12}, "its_activation_energy_near_300_K_eV": -0.03}}, "agreement_between_methods": {"the_level_lies": {"in the gap's lower half": "HSE06, DD-r²SCAN, HISS and r²SCAN"}, "the_lower_barrier_on_the_curves_is": {"the hole's": "HSE06, DD-r²SCAN, HISS and r²SCAN"}, "the_electron's_capture_is": {"inverted": "HSE06, DD-r²SCAN, HISS and r²SCAN"}, "the_hole's_capture_is": {"not inverted": "HSE06", "inverted": "DD-r²SCAN, HISS and r²SCAN"}, "range_of_λ_among_the_hybrids_as_percent_of_its_mean": 17}, "atoms_in_HSE06": {"orbital_that_takes_the_carrier": "By Löwdin's projections at x = 0.5 and one k-point, which can make like atoms differ, it has 57% on O12 (mostly p), 9% on O3 (mostly p) and 9% on O14 (mostly p), and 6% on the half of the atoms that is furthest from the defect.", "bonds_and_near_distances_that_change_most_Å_from_-2_to_-3": ["Hf2–O12 2.130 → 1.975", "Hf2–O17 2.141 → 2.282", "Hf1–O12 2.145 → 2.004", "Hf1–O15 2.128 → 2.253", "Hf1–O13 2.186 → 2.297", "O12–Ca1 2.396 → 2.310"], "columns": "atom | place at x = 0, in Å from the defect's middle | move to x = 1, in Å | moments at x = 0 and 1, in μB | Bader charges likewise", "nearest_atoms": ["Ca1 | 0.21 -1.45 -1.33 | -0.02 -0.02 0.04 | 0.01 0.00 | 1.59 1.59", "In1 | -0.21 1.45 1.33 | 0.00 0.01 0.01 | 0.00 0.00 | 2.04 2.04", "O1 | 0.94 3.02 0.56 | -0.01 0.03 0.01 | 0.00 0.00 | -1.34 -1.35", "O2 | -1.02 0.11 -0.08 | -0.02 0.02 0.00 | 0.01 0.00 | -1.37 -1.37", "O3 | 1.52 0.28 1.66 | 0.05 0.13 -0.03 | 0.05 0.00 | -1.32 -1.35", "O4 | 2.09 -0.38 -0.92 | 0.00 -0.04 -0.05 | 0.01 0.00 | -1.35 -1.35", "O5 | 1.39 -3.17 -2.03 | 0.00 0.00 -0.02 | 0.01 0.00 | -1.34 -1.35", "O6 | 0.55 2.16 3.28 | -0.01 0.01 0.02 | 0.00 0.00 | -1.35 -1.35", "O7 | -1.84 2.63 2.31 | 0.00 0.00 0.01 | 0.00 0.00 | -1.40 -1.40", "O8 | -0.54 0.06 -2.83 | 0.00 0.00 0.00 | 0.00 0.00 | -1.40 -1.40", "O9 | -1.37 -0.12 2.56 | 0.00 0.01 0.00 | 0.00 0.00 | -1.39 -1.39", "O10 | -1.43 -2.72 -0.19 | -0.06 0.00 -0.03 | 0.01 0.00 | -1.41 -1.41", "O11 | -1.01 -2.63 -3.00 | 0.00 0.00 -0.01 | 0.00 0.00 | -1.41 -1.41", "O12 | 1.07 -2.28 0.74 | -0.09 0.07 0.00 | 0.76 0.00 | -0.86 -1.35", "Hf1 | 2.81 -1.03 0.89 | -0.17 -0.07 -0.01 | 0.00 0.00 | 2.73 2.74", "Hf2 | -0.34 -3.75 1.35 | 0.11 0.09 -0.04 | 0.00 0.00 | 2.75 2.74", "O13 | 3.87 -0.04 2.53 | -0.02 -0.02 0.01 | 0.00 0.00 | -1.41 -1.42", "O14 | 1.49 -4.68 1.53 | -0.01 -0.11 0.08 | 0.09 0.00 | -1.33 -1.37", "O15 | 4.38 0.04 -0.07 | -0.03 -0.02 -0.01 | 0.00 0.00 | -1.41 -1.42", "O16 | 0.47 -3.06 3.24 | 0.01 -0.01 0.02 | 0.01 0.00 | -1.36 -1.36", "O17 | -1.33 -5.24 2.52 | 0.00 -0.01 0.00 | 0.00 0.00 | -1.41 -1.41"]}, "curves_in_HSE06": {"columns": "x | Q in u½Å | the cell's energy in eV above its own minimum, of Ca_Hf–In_Hf(-2) | of Ca_Hf–In_Hf(-3). Brackets mark a point that the curve leaves out, as one charge's electrons are changing their state there or before it, and a dash one that wasn't obtained.", "points": ["-1.59 | -5.73 | 2.610 | 6.961", "-1.18 | -4.26 | 1.408 | 4.976", "-0.79 | -2.84 | 0.609 | 3.374", "-0.41 | -1.46 | 0.158 | 2.119", "0.00 | 0.00 | 0.000 | 1.093", "0.25 | 0.90 | 0.055 | 0.623", "0.50 | 1.80 | 0.201 | 0.281", "0.75 | 2.71 | (0.379) | 0.072", "1.00 | 3.61 | (0.498) | 0.000", "1.35 | 4.88 | (0.689) | 0.148", "1.70 | 6.15 | (1.142) | 0.611", "2.05 | 7.41 | – | 1.413", "2.41 | 8.70 | – | 2.614"]}, "host_crystal": {"primitive_cell_Å": ["5.1136 0.0000 -0.0068", "0.0000 5.1816 0.0000", "-0.8647 0.0000 5.2237"], "supercell_matrix": [[-1, 2, -1], [1, 2, 1], [2, -1, -1]], "nearest_image_Å": 12.4, "means_over_directions_in_r²SCAN": {"optical_permittivity": 4.55, "static_permittivity": 17.6, "mean_longitudinal_optical_phonon_meV": 83}, "masses_of_one_band_and_valley_in_HSE06": {"electron": {"density_of_states": 1.6, "harmonic_mean": 1.3}, "hole": {"density_of_states": 3.1, "harmonic_mean": 2.7}}}, "notes_on_the_results": {"notes_with_values_in_HSE06_unless_they_name_another_method": ["This Ca_Hf–In_Hf(-2) lies 0.21 eV above the lowest that was found at that charge, and so is metastable. The level between the two charges' lowest states is at 1.25 eV from the valence band's edge.", "Ca_Hf–In_Hf(-2) is never the lowest charge (a negative U), by at least 0.44 eV: -1 and -3 are equal at 1.69 eV from the valence band's edge.", "In the search for starts this pair at -3 lay above its separated parts at every Fermi level, so there it isn't bound, and would last only while they can't move.", "In HSE06 the carrier changes its orbital on the defect between the minima. The curves keep to one orbital, so barriers beyond that change are less sure."]}, "run_times": ["HSE06 relaxation and search for lower electronic states in our DFT code, 4 runs (144 atoms): 29 to 91 s each on one H100.", "HSE06 in our DFT code: both charges' relaxations, the points of both curves, and the searches for lower electronic states (144 atoms): 260 s on one H100.", "HSE06 relaxation of the perfect supercell, and band edges in the primitive cell, in our DFT code (144 atoms): 19 s on one H200.", "HSE06 electron–phonon couplings with the band edges in our DFT code (144 atoms): 203 s on one H100.", "DD-r²SCAN in our DFT code: both charges' relaxations, the points of both curves, and the searches for lower electronic states (144 atoms): 366 s on one H100.", "DD-r²SCAN relaxation of the perfect supercell, and band edges in the primitive cell, in our DFT code (144 atoms): 17 s on one H200.", "HISS in our DFT code: both charges' relaxations, the points of both curves, and the searches for lower electronic states (144 atoms): 342 s on one H100.", "HISS relaxation of the perfect supercell, and band edges in the primitive cell, in our DFT code (144 atoms): 49 s on one H200.", "r²SCAN in our DFT code: both charges' relaxations, the points of both curves, and the searches for lower electronic states (144 atoms): 1,013 s on 32 vCPUs (Intel Xeon 6975P-C).", "r²SCAN relaxation of the perfect supercell, and band edges in the primitive cell, in our DFT code (144 atoms): 20 s on 32 vCPUs (AMD EPYC)."]}